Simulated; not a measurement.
{"formula": "Au8GaSi2", "space_group": "C2/m", "property": "plasma frequency and Fermi velocity", "method": {"name": "r²SCAN", "program": "The DFT code and BoltzTraP2 26.3.1", "known_error": "In our tests on 28 metals, its plasma frequencies missed the measured ones by 13% in the median and were mostly too high, most of all in the magnets Fe and FeSn, at 1.7 and 2.6 times the measured."}, "notes": ["BoltzTraP2 interpolated the bands from 6496 irreducible k-points. The sums over the Fermi surface are at 300 K, without spin–orbit coupling. The plasma frequency is Drude's, unscreened. All electrons are taken to have one mean free path λ, which isn't calculated. Correlations that make electrons heavier are left out."], "caution": "The crystal's structure or ground state is in some doubt; see the notes after the results.", "values": {"plasma_frequency_eV": 4.69, "rms_fermi_velocity_1e5_m_per_s": 7.75, "resistivity_times_mean_free_path_1e-16_ohm_m2": 18.4, "lowest_plasma_frequency_eV": 4.04, "highest_plasma_frequency_eV": 5.26, "resistivity_times_mean_free_path_along_best_axis_1e-16_ohm_m2": 14.7, "resistivity_times_mean_free_path_along_worst_axis_1e-16_ohm_m2": 24.1}, "structure": {"cell": {"a": 17.537, "b": 3.51, "c": 6.409, "beta": 95.97}, "sites": [["Au", "4i", 0.0658, 0, 0.6539], ["Au", "4i", 0.1568, 0, 1.0456], ["Au", "4i", 0.3072, 0, 0.2961], ["Au", "4i", 0.4385, 0, 0.7086], ["Ga", "2a", 0, 0, 0], ["Si", "4i", 0.294, 0, 0.6839]], "relaxed_in": "r²SCAN", "starting_structure": "a calculated one from the Alexandria database"}, "ground_state": {"method": "r²SCAN", "program": "dft", "energy_above_hull_meV_per_atom": 47, "magnetic_order": "none"}, "notes_on_the_results": {"notes": ["The plasma frequency is 5.26 eV at 14° from the normal to the ab plane, 4.68 at 14° from a and 4.04 along b, with a root mean square of 4.69. On their own k-mesh, these sums have 0.25 states per eV and atom at the Fermi level.", "The resistivity times λ is 14.7 × 10⁻¹⁶ Ω m² at 11° from the normal to the ab plane, 18.7 at 11° from a and 24.1 along b, with a harmonic mean of 18.4.", "The remaining notes are on the crystal's structure and ground state.", "The crystal's relaxation moved far from the starting structure."]}, "run_times": {"this_property": ["r²SCAN single point with band energies, 17 runs (11 atoms, 240 k-points): from 17 s (bands at 113 k-points) to 57 s (bands at 928 k-points) on 16 vCPUs, summing to 7.8 min.", "BoltzTraP2, band interpolation and Boltzmann transport, 4 runs (11 atoms, 6 bands): from 6 s (113 irreducible k-points) to 28 s (2,318 irreducible k-points) on 4 vCPUs (AMD EPYC), summing to 50 s.", "BoltzTraP2, band interpolation and Boltzmann transport (11 atoms, 6 bands, 6,496 irreducible k-points): 96 s on 32 vCPUs (Intel Xeon).", "Together these used 3.0 vCPU-hours."]}}